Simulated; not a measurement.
{"formula": "ScHf2NbCo8", "space_group": "R3m", "property": "plasma frequency and Fermi velocity", "method": {"name": "r²SCAN", "program": "The DFT code and BoltzTraP2 26.3.1", "known_error": "In our tests on 28 metals, its plasma frequencies missed the measured ones by 13% in the median and were mostly too high, most of all in the magnets Fe and FeSn, at 1.7 and 2.6 times the measured."}, "notes": ["BoltzTraP2 interpolated the bands from 2660 irreducible k-points. The sums over the Fermi surface are at 300 K, without spin–orbit coupling. The plasma frequency is Drude's, unscreened. All electrons are taken to have one mean free path λ, which isn't calculated. Correlations that make electrons heavier are left out.", "These are the figures of the magnetic order that is given, and can change much with that order.", "The remaining notes are on the crystal's structure and ground state.", "r²SCAN puts the magnetic metals Cr, Fe and Co too low in energy beside many of their compounds, so one that has been made can seem unstable, most of all where that element is among its competing phases.", "r²SCAN can give a metal moments that are too large, or that the real one lacks, and can choose the wrong order."], "values": {"plasma_frequency_eV": 2.6, "rms_fermi_velocity_1e5_m_per_s": 2.24, "resistivity_times_mean_free_path_1e-16_ohm_m2": 17.9, "lowest_plasma_frequency_eV": 2.52, "highest_plasma_frequency_eV": 2.65, "resistivity_times_mean_free_path_along_best_axis_1e-16_ohm_m2": 17.2, "resistivity_times_mean_free_path_along_worst_axis_1e-16_ohm_m2": 19.4, "spin_polarisation_of_current_percent": 29}, "structure": {"cell": {"a": 4.849, "c": 23.739}, "sites": [["Sc", "3a", 0, 0, 0], ["Hf", "3a", 0, 0, 0.375], ["Hf", "3a", 0, 0, 0.5018], ["Nb", "3a", 0, 0, 0.876], ["Co", "3a", 0, 0, 0.1885], ["Co", "3a", 0, 0, 0.6885], ["Co", "9b", 0.1663, 0.8337, 0.7726], ["Co", "9b", 0.1674, 0.8326, 0.2709]], "relaxed_in": "r²SCAN", "starting_structure": "a calculated one, made by putting other elements into a structure from the Materials Project or the Crystallography Open Database and relaxing it with the learned potential PET-OMat"}, "ground_state": {"method": "r²SCAN", "program": "dft", "energy_above_hull_meV_per_atom": 43, "magnetic_order": "ferromagnetic"}, "notes_on_the_results": {"notes": ["The plasma frequency is 2.65 eV in the ab plane and 2.52 along c, with a root mean square of 2.60.", "The resistivity times λ is 17.2 × 10⁻¹⁶ Ω m² in the ab plane and 19.4 along c, with a harmonic mean of 17.9.", "The mean plasma frequency is 2.09 eV for the majority spin and 1.55 eV for the minority spin, which add in squares. In these sums the two spins have 0.42 and 0.28 states per eV and atom, with root-mean-square velocities of 2.32 and 2.12 × 10⁵ m/s. With one relaxation time, the current's spin polarisation is 29%, in favour of the majority spin."]}, "run_times": {"this_property": ["r²SCAN single point with band energies, 15 runs (12 atoms, 500 k-points, spin-polarised): from 1.8 min (bands at 141 k-points) to 4.7 min (bands at 380 k-points) on 16 vCPUs (Intel Xeon), summing to 45 min.", "BoltzTraP2, band interpolation and Boltzmann transport, 4 runs (12 atoms, 21 bands): from 6 s (141 irreducible k-points) to 38 s (2,660 irreducible k-points) on 4 vCPUs (Intel Xeon), summing to 61 s.", "Together these used 12 vCPU-hours."]}}